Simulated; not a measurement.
{"series": "A molecule breaks one of a surface atom's bonds (the etchant: Br₂; the proton's relay: none; the surface: Si(110), with one H on each top Si atom; the site: 1; the atom's end groups: H; the atom's bonds to the solid: 3; the kind of bond: one to the solid)", "what_changes": "the bond", "about": "These values are gathered from the members' own records, and the series may have further members that aren't given here. A pair of members is compared in the methods that have both. The methods disagree on it if two put it in opposite orders, each by more than any stated margin, and it's otherwise too close to tell if one is within that margin. Signs are counted likewise. A percentage is null where the mean size is within the margin. Agreement between methods doesn't show that they're right.", "quantities": [{"quantity": "the reaction energy, in eV", "methods_and_checks": ["Plane-wave PAW DFT on slabs in VASP 6.6.1, with no zero-point terms. A learned potential proposed the structures, r²SCAN+rVV10 converged them, and any other method is a single point on those. Where 17 saddles from the same search were set against experiments, mostly for small molecules on silicon and metals, r²SCAN+rVV10's energy from the gas was off by 0.38 eV on average (70% of their mean size), and too low in 16. Against seven measured activation energies of eliminations from silanes, halodisilanes and germanes in the gas, r²SCAN+rVV10 with zero-point terms was off by 0.18 eV on average (8%), and missed our mark on the changes between like reactions (0.28 eV off, or about 100% of their mean size). On those molecules ωB97M-V (7%) and CCSD(T) (5%) met our marks. The highest step of one atom's removal didn't predict the measured activation energies of eight whole etches of Si and SiO₂, and missed our mark. Three of those, all by halogens or their atoms, had a stage for which no path to a stable product was found, and the other five were off by 0.8 eV on average (about 80%). These checks, and any counts of repeated searches, are from calculations in our DFT code, another code. The quickest 26 of 28 steps that were searched afresh in both codes had the same sort of outcome, though in one a search found only a part of the path. Their r²SCAN+rVV10 barriers and other energies differed by a mean 0.018 eV (under 2%), and by at most 0.05 eV but for two reaction energies (0.13 and 0.28 eV), whose searches probably found different products. The other 2 weren't compared. RPBE has no dispersion term, so can put a state that dispersion binds, as it does a large adsorbed molecule, far too high. The methods' agreement is therefore also counted without it."], "members": [{"member": "to *Si (a back bond)", "note": "Its own record lists a doubt. A search for the etchant's first reaction there has a record of its own.", "r²SCAN+rVV10": -1.57, "HSE06-D3(BJ)": -1.65, "rev-vdW-DF2": -1.49, "RPBE": -0.65}, {"member": "to *SiH (a chain bond)", "note": "Its own record lists a doubt. A search for the etchant's first reaction there has a record of its own. It's to the lowest product found. The first search's product gives -1.19 eV in r²SCAN+rVV10.", "r²SCAN+rVV10": -1.75, "HSE06-D3(BJ)": -1.91, "rev-vdW-DF2": -1.58, "RPBE": -0.66}], "agreement": {"margin": 0.03, "all methods but RPBE": {"on_each_member's_sign": {"agree": 2, "disagree": 0}, "on_each_pair's_order": {"agree": 1, "disagree": 0}}, "all methods": {"on_each_member's_sign": {"agree": 2, "disagree": 0}, "on_each_pair's_order": {"agree": 0, "disagree": 0, "too_close_to_tell": 1}}, "HSE06-D3(BJ) against r²SCAN+rVV10": {"on_each_member's_sign": {"agree": 2, "disagree": 0}, "on_each_pair's_order": {"agree": 1, "disagree": 0}, "mean_difference": -0.12, "mean_absolute_difference_as_percent_of_the_mean_size": 7.2, "mean_absolute_difference_in_changes_between_members_as_percent_of_their_mean_size": 44.4}, "rev-vdW-DF2 against r²SCAN+rVV10": {"on_each_member's_sign": {"agree": 2, "disagree": 0}, "on_each_pair's_order": {"agree": 1, "disagree": 0}, "mean_difference": 0.125, "mean_absolute_difference_as_percent_of_the_mean_size": 7.5, "mean_absolute_difference_in_changes_between_members_as_percent_of_their_mean_size": 50.0}, "RPBE against r²SCAN+rVV10": {"on_each_member's_sign": {"agree": 2, "disagree": 0}, "on_each_pair's_order": {"agree": 0, "disagree": 0, "too_close_to_tell": 1}, "mean_difference": 1.0, "mean_absolute_difference_as_percent_of_the_mean_size": 60.5, "mean_absolute_difference_in_changes_between_members_as_percent_of_their_mean_size": 94.4}}}]}